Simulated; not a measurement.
{"formula": "C20H20Br4I2N4", "space_group": "P-1", "property": "orbital make-up of the electronic states", "method": {"name": "r²SCAN+rVV10, with Löwdin's projections of the states", "program": "our DFT code", "known_error": "In our tests on 61 crystals, our DFT code and VASP agreed within 0.05 eV on a centre and 1 point on a share nine times in ten, but another choice of orbitals often changes a share by 10 to 60% of itself, and typically moves a centre by 0.1 eV, or by 0.3 for an early metal's d and 0.7 for a metal's p."}, "notes": ["Our DFT code projects the states on free atoms' orbitals, made orthogonal by Löwdin's method, and our own script averages over energy, so counts and shares are approximate.", "A shell's centre is the mean energy of the middle 80% of its filled states, over all its element's atoms, and its marks are the means around their 10% and 90% points. Its count includes its share of the bonds, so a formally empty shell has one too.", "What a shell has below the lowest energy that is counted, as in the 2s bands of N, O and F, is left out, so its count can be short.", "Energies are from the valence-band top, and states are counted down to −12 eV. A shell may have gaps between its marks, so its centre is a mean and needn't be a level. Weight in a distant band can pull a mark far out, and the centre too.", "The shares of the highest filled and the lowest empty state are means over any states that are degenerate with them. Those within 0.3 eV can differ, since a flatter band nearby can outweigh that state.", "The rest of the states lies in shells that aren't named, such as most elements' outer s, or in no orbital, as between the atoms.", "These states are calculated without spin–orbit coupling, which would split Br 4p and I 5p.", "The remaining notes are on the crystal's structure and ground state.", "In a crystal of molecules, the gap in r²SCAN+rVV10 was typically 35 to 45% narrower than by G₀W₀ in our tests."], "structure": {"cell": {"a": 8.21, "b": 9.26, "c": 9.657, "alpha": 101.79, "beta": 108.66, "gamma": 113.31}, "sites": [["C", "2i", 0.0662, 0.3844, 0.0119], ["C", "2i", 0.0578, 0.882, 0.6989], ["C", "2i", 0.1258, 0.376, 0.5366], ["C", "2i", 0.1374, 0.6776, 0.0694], ["C", "2i", 0.127, 0.8752, 0.4634], ["C", "2i", 0.1602, 0.4738, 0.6867], ["C", "2i", 0.2014, 0.5593, 0.0801], ["C", "2i", 0.2428, 0.4624, 0.4689], ["C", "2i", 0.3008, 0.6439, 0.7568], ["C", "2i", 0.3785, 0.6333, 0.5494], ["H", "2i", 0.0672, 0.107, 0.2932], ["H", "2i", 0.0308, 0.854, 0.3439], ["H", "2i", 0.0764, 0.4187, 0.7467], ["H", "2i", 0.0984, 0.818, 0.7762], ["H", "2i", 0.1835, 0.009, 0.7432], ["H", "2i", 0.2299, 0.8301, 0.456], ["H", "2i", 0.2294, 0.3974, 0.3557], ["H", "2i", 0.2129, 1.0114, 0.5326], ["H", "2i", 0.3297, 0.7205, 0.8725], ["H", "2i", 0.469, 0.7009, 0.4982], ["N", "2i", 0.011, 0.7915, 0.5377], ["N", "2i", 0.4083, 0.7254, 0.6906], ["I", "2i", 0.3448, 0.9468, 0.1756], ["Br", "2i", 0.1619, 0.2299, 0.0298], ["Br", "2i", 0.4754, 0.6331, 0.1846]], "relaxed_in": "r²SCAN+rVV10", "starting_structure": "a measured one from the Crystallography Open Database"}, "values": {"filled_shells": {"C 2p": {"electrons_per_atom": 2.7, "centre_eV": -5.5, "lower_mark_eV": -9.4, "upper_mark_eV": -1.8}, "H 1s": {"electrons_per_atom": 0.7, "centre_eV": -5.9, "lower_mark_eV": -9.6, "upper_mark_eV": -3.2}, "N 2p": {"electrons_per_atom": 3.3, "centre_eV": -4.51, "lower_mark_eV": -9.0, "upper_mark_eV": -0.4}, "I 5p": {"electrons_per_atom": 4.8, "centre_eV": -2.15, "lower_mark_eV": -5.1, "upper_mark_eV": -0.9}, "Br 4p": {"electrons_per_atom": 5.0, "centre_eV": -3.21, "lower_mark_eV": -6.4, "upper_mark_eV": -1.3}}, "shares_within_0.3_eV_of_the_valence_band_top_percent": {"N 2p": 51, "C 2p": 31, "H 1s": 10, "I 5p": 4, "Br 4p": 2, "the rest": 1}, "shares_within_0.3_eV_of_the_conduction_band_bottom_percent": {"Br 4p": 32, "I 5p": 20, "C 2p": 19, "N 2p": 3, "H 1s": 1, "the rest": 24}, "shares_of_the_highest_filled_state_percent": {"N 2p": 47, "C 2p": 29, "H 1s": 9, "I 5p": 8, "Br 4p": 6, "the rest": 1}, "shares_of_the_lowest_empty_state_percent": {"Br 4p": 32, "I 5p": 20, "C 2p": 19, "N 2p": 3, "H 1s": 2, "the rest": 25}}, "ground_state": {"method": "r²SCAN+rVV10", "program": "our DFT code", "energy_above_hull_meV_per_atom": 332, "magnetic_order": "none"}, "run_times": {"this_property": ["Our DFT code, r²SCAN+rVV10 single point with density of states (50 atoms, 48 k-points, 441-point k-mesh for the density of states): 2.8 min on 16 vCPUs (AMD EPYC)."]}}